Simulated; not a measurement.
{"material": "amorphous SiO₂/largely crystalline HfO₂ with an oxide layer of 75% Nb and 25% Mo", "family": "dipole layers between amorphous silica and largely crystalline hafnia", "design": {"dopant": "Mo", "codopant": "Nb", "share": 75}, "added_cations_1e14_per_cm2": {"Mo": 1.81, "Nb": 5.44}, "method": "Learned potentials made this structure. NEP89 quenched the two films, and PET-MAD relaxed them, and then, with every mass set to 25 u, melted the middle of the stack at 5000 K, held it at 3200 K for 4.5 ps, cooled it to 1400 K in 9 ps and then to 100 K, and relaxed it. r²SCAN at 500 eV (PAW, Γ point, dipole correction) then relaxed it for up to 12 steps, towards 0.12 eV/Å. Atoms tagged 0 stayed where the potentials put them, and those tagged 2 moved as one body. The undoped stacks' and crystalline oxides' values were calculated beforehand in the DFT code, with the same PAW files. A threshold shift is the vacuum step of a blank, which is the same stack with a layer of HfO₂, less this stack's.", "check_against_measurements": "This method missed its check: for six elements, differences between mean shifts were 0.32 V off, where 0.25 was allowed and predicting no change gives 0.44. That supports a large change's direction, and not its size. The other quantities are unchecked. No measured shift was compared for Mo. No measured shift was compared for Nb.", "limits": "There is no silicon channel, gate metal or fixed charge, and the layer was put at the interface by hand. The potentials have no explicit long-range electrostatics. PET-MAD's energies favour large dipoles more than r²SCAN's do, so it probably exaggerates differences between layers. The slab's free faces can set its gap. The melt's height is fixed by an assumed volume for each oxide, which the added thickness mostly repeats.", "note": "This is one small glass. Its step scatters from glass to glass by 0.6 to 1.2 V, depending on the layer, so only the mean of many is a prediction. A state's shares are as the DFT code divides it among the atoms, and another division would give other shares.", "zero_of_the_shifts": "The blank only adds HfO₂ to HfO₂, which should shift nothing, yet its vacuum step lies 0.26 ± 0.05 V from that of the stack with no layer, for an unknown cause. So the zero of these shifts is unsure by about that much, and those from the blank were mostly more negative than the measured ones. This layer's mean shift is negative from the blank and positive from the stack with no layer, so the calculation doesn't show which way it moves a threshold.", "threshold_shift_of_all_cells_V": {"mean": -0.178, "standard_error": 0.065, "cells": 124, "mean_from_the_stack_with_no_layer": 0.084}, "r2SCAN": {"vacuum_step_hafnia_less_silica_eV": -2.055, "slab_gap_eV": 2.559, "highest_filled_state_shares": {"O": 0.96, "Si": 0.0, "Hf": 0.02, "Nb": 0.02, "Mo": 0.0}, "lowest_empty_state_shares": {"O": 0.36, "Si": 0.0, "Hf": 0.01, "Nb": 0.19, "Mo": 0.44}, "threshold_shift_V": 0.264, "largest_force_left_eV_per_angstrom": 0.119, "dopants": {"Mo": {"effective_coordination_number": 3.83, "oxygen_bond_angstrom": 1.773, "share_of_its_oxygens_on_Si": 0.11, "share_of_its_oxygens_on_Hf": 0.11}, "Nb": {"effective_coordination_number": 4.74, "oxygen_bond_angstrom": 1.93, "share_of_its_oxygens_on_Si": 0.04, "share_of_its_oxygens_on_Hf": 0.5}}, "Si_O_Si_bridges": 47, "oxygens_on_one_Si": 2, "O_O_bonds": 0}, "structure_from_the_learned_potentials": {"cell_angstrom": [10.5, 10.5, 30.0], "elements": "O O Si O Si O Si O O O O Si O Si O O Si O O O O O O Si O O O O Si O O O Si Si Si O O Si O O Si O Si O O Si Si O O Si O Si Si O Si Si O O O O O O O O O O O Si O O Si Si Hf O O Hf O Hf Hf O O O O O O Hf O Hf O O O O O Hf Hf O Hf Hf O O Hf Hf O O Hf Hf Hf O O Hf O Hf O O O O O O Hf Hf O O O Hf O Hf O O O O O O O O O O O O Hf O O O Hf Hf Nb O Nb O Nb O O O O Nb O Mo O O O O O O Nb O O O O Mo O O Nb O O", "tags": "11100011000100101010111111001111011110100100110001010000101110011011010122222211221222221121222212211121121121211122221212121121112111112112112111111111111111111111111111111", "positions_angstrom": [[7.085, 2.485, 10.284], [3.155, 5.567, 9.844], [1.701, 5.969, 10.44], [10.055, 2.446, 8.942], [4.059, 4.326, 5.992], [10.076, 6.903, 7.784], [3.337, 5.957, 12.777], [8.221, 1.093, 12.347], [9.13, 8.247, 5.905], [6.52, 6.773, 7.747], [8.006, 0.011, 5.837], [5.193, 8.14, 11.39], [5.602, 4.932, 5.926], [1.937, 6.441, 5.684], [1.278, 7.377, 9.738], [5.473, 0.71, 6.574], [8.011, 4.795, 11.65], [7.048, 4.171, 7.979], [6.648, 8.104, 12.074], [9.766, 10.467, 7.69], [9.121, 0.308, 10.116], [5.457, 8.085, 9.778], [4.385, 0.995, 10.093], [2.999, 1.45, 9.398], [6.977, 5.095, 10.424], [8.533, 6.285, 12.041], [3.003, 5.303, 5.146], [2.064, 6.485, 7.309], [9.271, 0.024, 11.695], [7.244, 3.656, 12.59], [2.611, 3.019, 9.526], [1.469, 2.404, 14.02], [3.913, 1.186, 6.419], [8.094, 7.752, 11.469], [6.574, 3.827, 9.493], [4.478, 9.539, 11.847], [1.864, 6.134, 12.042], [9.46, 9.825, 6.2], [9.206, 3.911, 11.059], [7.665, 1.368, 8.032], [1.809, 9.397, 5.942], [8.044, 7.782, 9.823], [6.841, 5.403, 6.924], [6.835, 9.361, 7.951], [9.047, 8.949, 11.983], [10.481, 3.424, 10.229], [6.793, 7.977, 8.806], [0.389, 10.054, 5.416], [3.007, 0.001, 5.709], [4.434, 0.633, 11.668], [3.948, 2.685, 5.7], [3.557, 4.245, 9.05], [1.074, 7.456, 8.145], [0.328, 6.162, 5.379], [9.141, 1.09, 8.706], [9.542, 6.713, 6.257], [2.966, 1.243, 12.253], [3.537, 4.511, 7.473], [4.993, 3.715, 9.472], [5.654, 1.471, 12.297], [0.685, 4.838, 9.865], [3.166, 1.264, 7.864], [1.465, 8.93, 7.504], [3.431, 6.462, 14.323], [4.352, 6.882, 11.919], [2.218, 7.992, 5.18], [0.298, 0.246, 12.24], [7.074, 2.167, 11.906], [8.254, 5.712, 6.144], [1.805, 0.593, 10.083], [6.946, 0.243, 7.08], [1.43, 1.159, 11.571], [9.823, 8.835, 24.417], [2.82, 2.337, 22.848], [8.069, 4.741, 24.843], [8.072, 0.927, 23.328], [9.818, 2.34, 22.845], [4.571, 0.927, 23.331], [4.649, 5.269, 19.432], [4.583, 1.208, 21.15], [2.82, 7.585, 22.831], [1.072, 9.979, 24.849], [9.28, 3.254, 16.264], [8.075, 9.984, 24.849], [9.822, 5.058, 23.029], [6.322, 8.836, 24.421], [6.32, 10.312, 23.039], [1.073, 6.173, 23.311], [6.157, 1.339, 19.103], [7.934, 1.202, 21.132], [4.568, 9.983, 24.854], [6.401, 0.452, 15.576], [9.827, 7.586, 22.829], [2.822, 3.591, 24.429], [6.321, 3.594, 24.424], [8.069, 2.298, 24.8], [2.851, 2.559, 20.743], [9.82, 3.592, 24.427], [9.823, 10.312, 23.033], [9.857, 1.151, 19.469], [4.502, 10.372, 19.424], [8.024, 5.139, 19.455], [4.573, 2.296, 24.805], [4.406, 2.597, 17.22], [6.322, 7.873, 20.729], [1.072, 0.926, 23.327], [9.864, 2.649, 20.809], [0.985, 6.488, 21.166], [1.071, 7.537, 24.787], [9.762, 7.844, 20.733], [1.072, 4.735, 24.845], [1.125, 5.249, 19.443], [2.866, 3.923, 19.127], [10.444, 7.721, 16.325], [6.322, 5.059, 23.023], [8.074, 7.543, 24.782], [6.317, 2.338, 22.844], [2.823, 5.056, 23.031], [2.779, 7.878, 20.713], [8.072, 6.176, 23.309], [4.545, 8.963, 20.928], [4.573, 4.74, 24.845], [8.119, 6.418, 21.132], [2.821, 8.834, 24.419], [0.395, 0.368, 17.447], [7.966, 10.488, 19.484], [1.067, 2.292, 24.802], [4.636, 6.47, 21.159], [4.241, 5.336, 17.346], [8.104, 9.01, 21.013], [6.323, 7.589, 22.83], [2.805, 9.209, 19.1], [1.072, 3.765, 20.884], [2.827, 1.21, 19.239], [1.142, 1.213, 21.175], [3.141, 4.133, 15.293], [4.575, 7.542, 24.782], [5.455, 8.221, 14.717], [6.281, 2.638, 20.713], [2.821, 10.31, 23.035], [9.417, 8.986, 18.85], [4.582, 3.77, 20.908], [4.572, 6.175, 23.31], [1.212, 10.483, 19.322], [9.923, 1.956, 17.572], [6.374, 3.984, 19.087], [2.633, 3.851, 17.111], [2.821, 6.416, 19.392], [5.957, 9.173, 16.147], [8.625, 4.994, 14.391], [0.827, 2.632, 11.356], [8.117, 1.191, 17.606], [6.736, 3.116, 15.891], [4.683, 6.45, 15.812], [6.358, 9.302, 19.219], [3.089, 2.91, 13.909], [4.886, 10.457, 17.374], [0.933, 9.005, 20.742], [7.679, 8.481, 16.614], [1.29, 2.622, 17.111], [9.827, 6.46, 19.138], [6.287, 5.666, 15.499], [9.158, 7.595, 17.419], [3.654, 4.339, 12.71], [8.323, 5.664, 17.285], [8.102, 3.737, 20.95], [4.811, 7.842, 17.085], [7.951, 4.479, 15.829], [6.4, 6.481, 19.25], [1.423, 5.221, 17.435], [5.952, 1.664, 17.023], [9.782, 3.695, 18.946], [4.13, 1.731, 14.554]]}, "structure_after_r2SCAN": {"cell_angstrom": [10.5, 10.5, 30.0], "elements": "O O Si O Si O Si O O O O Si O Si O O Si O O O O O O Si O O O O Si O O O Si Si Si O O Si O O Si O Si O O Si Si O O Si O Si Si O Si Si O O O O O O O O O O O Si O O Si Si Hf O O Hf O Hf Hf O O O O O O Hf O Hf O O O O O Hf Hf O Hf Hf O O Hf Hf O O Hf Hf Hf O O Hf O Hf O O O O O O Hf Hf O O O Hf O Hf O O O O O O O O O O O O Hf O O O Hf Hf Nb O Nb O Nb O O O O Nb O Mo O O O O O O Nb O O O O Mo O O Nb O O", "tags": "11100011000100101010111111001111011110100100110001010000101110011011010122222211221222221121222212211121121121211122221212121121112111112112112111111111111111111111111111111", "positions_angstrom": [[7.023, 2.512, 10.319], [3.127, 5.575, 9.894], [1.664, 5.998, 10.45], [10.055, 2.446, 8.942], [4.059, 4.326, 5.992], [10.076, 6.903, 7.784], [3.15, 6.223, 12.903], [8.157, 1.114, 12.352], [9.13, 8.247, 5.905], [6.52, 6.773, 7.747], [8.006, 0.011, 5.837], [5.173, 8.19, 11.403], [5.602, 4.932, 5.926], [1.937, 6.441, 5.684], [1.271, 7.402, 9.735], [5.473, 0.71, 6.574], [8.027, 4.81, 11.633], [7.048, 4.171, 7.979], [6.604, 7.982, 12.12], [9.766, 10.467, 7.69], [9.079, 0.317, 10.118], [5.456, 8.085, 9.797], [4.347, 1.101, 10.158], [2.974, 1.476, 9.398], [6.979, 5.121, 10.426], [8.576, 6.285, 12.042], [3.003, 5.303, 5.146], [2.064, 6.485, 7.309], [9.218, 0.054, 11.701], [7.288, 3.703, 12.623], [2.575, 3.046, 9.493], [1.193, 2.616, 13.926], [3.913, 1.186, 6.419], [8.07, 7.745, 11.493], [6.554, 3.854, 9.498], [4.574, 9.634, 11.85], [1.739, 6.238, 12.054], [9.46, 9.825, 6.2], [9.196, 3.904, 11.03], [7.665, 1.368, 8.032], [1.809, 9.397, 5.942], [8.028, 7.794, 9.847], [6.841, 5.403, 6.924], [6.835, 9.361, 7.951], [8.956, 8.988, 12.017], [10.485, 3.426, 10.217], [6.793, 7.977, 8.806], [0.389, 10.054, 5.416], [3.007, 0.001, 5.709], [4.38, 0.728, 11.734], [3.948, 2.685, 5.7], [3.532, 4.273, 9.053], [1.074, 7.456, 8.145], [0.328, 6.162, 5.379], [9.141, 1.09, 8.706], [9.542, 6.713, 6.257], [2.896, 1.178, 12.341], [3.537, 4.511, 7.473], [4.973, 3.779, 9.493], [5.584, 1.59, 12.392], [0.666, 4.859, 9.872], [3.166, 1.264, 7.864], [1.465, 8.93, 7.504], [3.092, 6.821, 14.422], [4.208, 7.045, 12.01], [2.218, 7.992, 5.18], [0.244, 0.269, 12.235], [7.026, 2.22, 11.945], [8.254, 5.712, 6.144], [1.789, 0.608, 10.084], [6.946, 0.243, 7.08], [1.419, 1.153, 11.588], [9.133, 9.525, 24.824], [2.13, 3.028, 23.256], [7.378, 5.432, 25.251], [7.382, 1.618, 23.736], [9.128, 3.03, 23.253], [3.88, 1.618, 23.739], [3.962, 5.93, 19.767], [3.9, 1.891, 21.572], [2.13, 8.275, 23.239], [0.381, 10.67, 25.256], [8.654, 3.85, 16.582], [7.384, 10.674, 25.257], [9.132, 5.748, 23.437], [5.632, 9.526, 24.828], [5.63, 11.002, 23.447], [0.383, 6.863, 23.719], [5.473, 1.985, 19.536], [7.248, 1.88, 21.545], [3.878, 10.673, 25.262], [5.789, 1.081, 16.076], [9.136, 8.276, 23.237], [2.132, 4.281, 24.837], [5.631, 4.284, 24.832], [7.379, 2.988, 25.208], [2.166, 3.248, 21.143], [9.13, 4.282, 24.835], [9.133, 11.002, 23.441], [9.17, 1.738, 19.91], [3.821, 11.033, 19.864], [7.33, 5.786, 19.844], [3.883, 2.986, 25.213], [3.713, 3.246, 17.597], [5.636, 8.52, 21.133], [0.382, 1.617, 23.735], [9.166, 3.279, 21.203], [0.323, 7.158, 21.563], [0.381, 8.227, 25.195], [9.075, 8.488, 21.134], [0.382, 5.426, 25.253], [0.489, 5.925, 19.805], [2.202, 4.589, 19.507], [9.774, 8.347, 16.77], [5.631, 5.749, 23.431], [7.384, 8.233, 25.19], [5.627, 3.028, 23.252], [2.133, 5.746, 23.439], [2.1, 8.538, 21.12], [7.382, 6.866, 23.717], [3.866, 9.63, 21.362], [3.883, 5.43, 25.253], [7.421, 7.09, 21.529], [2.131, 9.524, 24.827], [-0.303, 0.991, 17.89], [7.288, 11.119, 19.92], [0.377, 2.983, 25.21], [3.946, 7.132, 21.535], [3.511, 5.975, 17.639], [7.419, 9.684, 21.451], [5.633, 8.279, 23.238], [2.136, 9.874, 19.534], [0.362, 4.426, 21.226], [2.158, 1.884, 19.66], [0.463, 1.894, 21.588], [2.306, 4.525, 15.579], [3.885, 8.232, 25.19], [4.75, 8.88, 15.123], [5.594, 3.313, 21.122], [2.131, 11.0, 23.443], [8.675, 9.575, 19.267], [3.9, 4.453, 21.284], [3.882, 6.865, 23.718], [0.546, 11.153, 19.752], [9.231, 2.595, 17.982], [5.689, 4.628, 19.463], [1.964, 4.471, 17.462], [2.151, 7.099, 19.76], [5.26, 9.796, 16.595], [7.789, 5.544, 14.687], [0.832, 2.633, 11.336], [7.422, 1.878, 18.037], [6.042, 3.779, 16.325], [4.062, 7.107, 16.102], [5.669, 9.945, 19.635], [2.689, 3.346, 14.22], [4.191, 11.115, 17.806], [0.235, 9.664, 21.136], [6.984, 9.086, 17.016], [0.604, 3.253, 17.57], [9.152, 7.065, 19.552], [5.655, 6.348, 15.95], [8.458, 8.201, 17.819], [3.489, 4.61, 13.033], [7.682, 6.254, 17.669], [7.419, 4.413, 21.35], [4.141, 8.477, 17.483], [7.312, 5.056, 16.209], [5.725, 7.131, 19.633], [0.738, 5.847, 17.808], [5.272, 2.296, 17.464], [9.028, 4.242, 19.304], [3.746, 2.189, 14.852]]}, "run_times": ["melt and quench of 2 cells with the learned potential PET-MAD, 64 runs (173 atoms): 2,499 to 8,274 s each on 4 vCPUs (AMD EPYC, Intel Xeon).", "r²SCAN relaxation, 127 runs (173 atoms): 129 to 1,338 s each on 16 vCPUs (AMD EPYC, Intel Xeon).", "HSE06 single point, 4 runs (173 atoms): 445 to 1,099 s each on 16 vCPUs (AMD EPYC, Intel Xeon)."]}